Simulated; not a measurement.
{"formula": "Cu3Mg(OH)6Cl2", "space_group": "P-3m1", "property": "relaxed structure and ground state", "method": {"name": "PBE0", "program": "dft", "in_general": "The crystal is relaxed with density functional theory in a plane-wave PAW code, using PBE0, a hybrid functional with a quarter of exact exchange, with spin. DFT starts from a learned potential's guess (PET-MAD or PET-OMat) where that lies near the starting structure, and from the starting structure too where the guess goes far. A few collinear magnetic orders are tried wherever a moment survives, and the relaxation keeps the starting symmetry unless such an order lowers it. All this is at 0 K, for perfectly ordered crystals, without zero-point energy, spin–orbit coupling, a Hubbard U or long-range dispersion forces. Here r²SCAN relaxes each crystal first and searches its magnetic orders. PBE0 then relaxes it again on a coarser k-mesh, and its energy is corrected to the usual mesh by the change that r²SCAN shows between the two. In HSE06, where we tested it, that leaves an error of about 2 meV per atom in an insulator, and up to 20 in a metal. Where both functionals give a crystal no moments and a gap of over 0.15 eV, and r²SCAN shows that the coarser mesh displaces its structure, that is corrected in the same way."}, "structure": {"cell": {"a": 6.27, "c": 5.803}, "sites": [["Cu", "3e", 0.5, 0, 0], ["Mg", "1a", 0, 0, 0], ["O", "6i", 0.1765, 0.8235, 0.1533], ["H", "6i", 0.199, 0.801, 0.3147], ["Cl", "2d", "1/3", "2/3", 0.6297]], "relaxed_in": "PBE0", "starting_structure": "a measured one from the Crystallography Open Database", "before_relaxation": {"space_group": "P-3m1", "cell": {"a": 6.273, "c": 5.747}, "sites": [["Cu", "3e", 0.5, 0, 0], ["Mg", "1a", 0, 0, 0], ["O", "6i", 0.1759, 0.8241, 0.1558], ["H", "6i", 0.203, 0.797, 0.283], ["Cl", "2d", "1/3", "2/3", 0.6364]]}}, "values": {"volume_Å3_per_atom": 10.98, "density_g_per_cm3": 3.26, "formation_energy_eV_per_atom": -1.19, "band_gap_eV": 4.59, "least_direct_gap_eV": 4.75, "magnetic_order": "ferromagnetic", "net_spin_moment_μB_per_formula_unit": 3.0, "largest_atomic_spin_moment_μB": 0.77}, "measured": ["Measured at 293 K: a = 6.273 Å and c = 5.747 Å (Malcherek and Schlüter, Acta Crystallographica B, 2007; COD 2102738). The relaxed volume is 0.9% larger. In the measured cell, the relaxed fractional coordinates put every atom but H within 0.04 Å of its measured place, and every H within 0.19 Å. A measured place of H is often rough, above all where it was found with X-rays, which hardly see H and put it too near the atom that it is bonded to."], "notes_on_the_results": {"notes": ["Relaxed Cu₃Mg(OH)₆Cl₂: space group P-3m1, 18 atoms in the primitive cell, 10.98 Å³ per atom, 3.26 g/cm³", "Neighbours: Cu has 4 O at 1.97 Å and 2 Cl at 2.81 Å [CuO₄Cl₂ octahedron, uneven bonds, angles 83 to 97°]. Mg has 6 O at 2.11 Å. O has 1 H at 0.97 Å, 2 Cu at 1.97 Å and 1 Mg at 2.11 Å. H has 1 O at 0.97 Å, and faces 1 Cl at 2.34 Å (O–H···Cl 156°). Cl has 3 H at 2.34 Å on other atoms and 3 Cu at 2.81 Å. The shortest Cu–Cu distance is 3.14 Å and Cu–Mg 3.14 Å.", "The strongest bonds, judged by their lengths, form layers, and the shortest contact between those is H–Cl at 2.34 Å. Between atoms other than H it is O–Cl at 3.25 Å.", "DFT ends in this structure both from the starting structure and from a learned potential's guess. Those two relaxations were in r²SCAN, from whose result PBE0 went on.", "Formation energy: −1.190 eV per atom, from fcc Cu (space group Fm-3m), hcp Mg (space group P6_3/mmc), O₂ molecules, H₂ molecules and Cl₂ molecules.", "Magnetism: undecided, since PBE0 can't rank its best parallel and opposed orders. The results here are for the one that is ferromagnetic, with a net moment of 3.00 μB per formula unit (μ₀M = 0.177 T). The moments within atomic spheres, whose radii are about 0.4 of each atom's shortest bond and so grow with it, are Cu 0.77, O 0.05 μB. r²SCAN searched the magnetic orders from eight collinear starts, and its best with opposed spins was then relaxed in PBE0 too. In PBE0 that lies within 0.1 meV per Cu of parallel spins, which is too little to rank them. In r²SCAN itself, the best order with opposed spins lies 0.1 meV per Cu above parallel spins.", "r²SCAN had relaxed the crystal to 10.78 Å³ per atom.", "Band gap (PBE0): 4.59 eV, from the top of the valence bands at Γ in the majority spin to the bottom of the conduction bands at M in the other. The least direct gap within one spin is 4.75 eV, at M. On this structure r²SCAN's gap is 1.30 eV, and its least direct gap within one spin is 1.50 eV."]}, "run_times": {"this_calculation": ["r²SCAN single point, 9 runs: from 6 s (18 atoms, 36 k-points, spin-polarised) to 32 s (36 atoms, 24 k-points, spin-polarised, light settings) on 4 vCPUs (AMD EPYC), summing to 2.4 min.", "r²SCAN single point, 5 runs (36 atoms, spin-polarised): from 7 s (24 k-points, light settings) to 21 s (144 k-points) on 16 vCPUs (AMD EPYC), summing to 50 s.", "r²SCAN relaxation, 5 runs (spin-polarised): from 7 s (18 atoms, 180 k-points, 2 steps) to 32 s (36 atoms, 144 k-points, 2 steps) on 16 vCPUs, summing to 83 s.", "PBE0 single point, 3 runs (spin-polarised): from 17 s (18 atoms, 36 k-points) to 37 s (18 atoms, 48 k-points) on 16 vCPUs, summing to 77 s.", "PBEsol+U single point, 4 runs (spin-polarised): from 5 s (18 atoms, 18 k-points) to 10 s (36 atoms, 9 k-points) on 4 vCPUs (AMD EPYC), summing to 30 s.", "PBEsol+U search for the lowest filling of the orbitals, 2 runs (spin-polarised, light settings): 5 s (18 atoms, 18 k-points) and 7 s (36 atoms, 9 k-points) on 4 vCPUs (AMD EPYC).", "PBE0 single point, 2 runs (spin-polarised): 89 s (18 atoms, 36 k-points) and 4.0 min (36 atoms, 18 k-points) on 16 vCPUs (Intel Xeon).", "PBE0 relaxation, 2 runs (spin-polarised, 7 steps): 1.9 min (18 atoms, 36 k-points) and 3.5 min (36 atoms, 18 k-points) on 16 vCPUs.", "r²SCAN single point with band energies, 2 runs (18 atoms, 180 k-points, spin-polarised): 9 s (bands at 9 k-points) and 11 s (bands at 58 k-points) on 16 vCPUs (Intel Xeon).", "Together these used 4.1 vCPU-hours."]}}